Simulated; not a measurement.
{"formula": "As2Se2S", "space_group": "R-3m", "property": "one free layer's structure and bands, and the energy to peel it off the crystal", "method": {"name": "r²SCAN+rVV10, with HSE06 for the gap that is marked so", "program": "dft", "known_error": "In our tests its exfoliation energies lay within the wide scatter of measurements for three crystals and 35% under the one measurement for a fourth, the gaps of 11 monolayers were on average a fifth narrower than tunnelling spectra give on a substrate (which itself narrows them), and the ionisation energies of three dichalcogenides were within 0.15 eV of the usual values on a substrate, so that with the narrow gaps their affinities came out 0.4 to 0.6 eV too large, while wide-gap BN's ionisation energy was 1.5 eV too small. Those tests were all without HSE06."}, "notes": ["Here k is in the reciprocal vectors of the layer's cell.", "The layer's values leave out spin–orbit coupling.", "The shortest contact between the crystal's layers is Se–Se.", "The layer was relaxed with about 14 Å of vacuum between its images, keeping its symmetry, and wasn't tested for distortions or unstable vibrations. Its cell is converged to about 0.3% by its stress, with any steps made between relaxations in fixed cells.", "The space group and the ground state are the bulk crystal's, as are the sizes of the errors in the later notes, though their warnings about the method hold for the layer too."], "caution": "Some of these results are doubtful; see the notes after them.", "structure": {"free_layer": {"layer_group_in_its_standard_setting": "p-3m1", "cell": {"a": 3.709, "b": 3.709, "gamma": 120.0}, "columns": ["element", "x", "y", "height_Å"], "atoms": [["As", 0.6667, 0.3333, -1.645], ["As", 0.3333, 0.6667, 1.645], ["Se", 0.3333, 0.6667, -3.118], ["Se", 0.6667, 0.3333, 3.118], ["S", 0.0, 0.0, 0.0]], "relaxed_in": "r²SCAN+rVV10"}, "bulk_crystal": {"cell": {"a": 3.718, "c": 27.741}, "sites": [["As", "6c", 0, 0, 0.3924], ["Se", "6c", 0, 0, 0.2212], ["S", "3a", 0, 0, 0]], "relaxed_in": "r²SCAN+rVV10", "starting_structure": "a calculated one from the Alexandria database"}}, "values": {"exfoliation_energy_meV_per_Å2": 20.3, "exfoliation_energy_meV_per_atom": 49, "layer_band_gap_eV": 1.0, "layer_gap_is_direct": false, "layer_least_direct_gap_eV": 1.21, "layer_valence_top_at": "a point near k = (0.18, 0.06)", "layer_conduction_bottom_at": "Γ", "layer_band_gap_hse06_eV": 1.29, "layer_ionisation_energy_eV": 5.47, "layer_electron_affinity_eV": 4.47, "layer_magnetic_order": "none", "layer_thickness_between_outermost_nuclei_Å": 6.24, "layer_strain_when_freed_percent": -0.2, "layer_spacing_in_the_crystal_Å": 9.25, "shortest_contact_between_layers_Å": 3.71}, "ground_state": {"method": "r²SCAN+rVV10", "program": "dft", "energy_above_hull_meV_per_atom": 44, "magnetic_order": "none"}, "notes_on_the_results": {"notes": ["Where the edges lie is less sure than the gap, since other valleys may come close.", "In HSE06, by the DFT code, at the same positions and without spin–orbit coupling, the layer's gap is 1.29 eV, indirect by 0.25 eV. The crystal's gap in HSE06 is 0.86 eV.", "The remaining notes are on the crystal's structure and ground state.", "The crystal lies 44 meV per atom above another structure of this formula, one from our own calculations in space group P1.", "At its size, the gap in r²SCAN+rVV10 is typically 20 to 40% too narrow, by our tests, and can be under half the real one."]}, "run_times": {"this_property": ["r²SCAN+rVV10 single point, 7 runs (5 atoms): from 6 s (81 k-points, cell with vacuum) to 26 s (324 k-points) on 4 vCPUs (AMD EPYC), summing to 80 s.", "r²SCAN+rVV10 relaxation in a fixed cell, 3 runs (5 atoms, 81 k-points, cell with vacuum): from 16 s (4 steps) to 22 s (5 steps) on 4 vCPUs (AMD EPYC), summing to 54 s.", "r²SCAN+rVV10 single point with band energies, 5 runs (5 atoms, 36 k-points, cell with vacuum): from 8 s (bands at 15 k-points) to 16 s (bands at 61 k-points) on 4 vCPUs (AMD EPYC), summing to 56 s.", "HSE06 single point with band energies, 2 runs (5 atoms): 45 s (147 k-points, bands at 5 k-points) and 2.0 min (144 k-points, bands at 2 k-points) on 16 vCPUs.", "Together these used 57 vCPU-minutes."]}}